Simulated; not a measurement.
{"material": "amorphous Sb₂₇As₁₇Te₅₀Se₆", "nominal_atomic_percent": {"As": 17.0, "Sb": 27.0, "Se": 6.0, "Te": 50.0}, "how_its_cells_were_made": "A learned potential (a NEP) cooled 6 melts of about 100 atoms (starting temperature 1200 K) at 0.7 K/ps, under 0.3 GPa, and another, PET-MAD, annealed them. VASP, in r²SCAN+rVV10 without spin, then relaxed each glass's atoms and volume at 0 K. The melts were cooled under a load, which was chosen to bring six trial glasses near their measured densities. So fast a quench leaves more disorder than a real glass has, and the composition may really crystallise or unmix.", "cells": 6, "density": {"method": "The volume that VASP's r²SCAN+rVV10 gave after the learned potential's quench.", "known_error": "It was about 4% under the measured density in 32 chalcogenide glasses and films.", "g_per_cm3": 5.66}, "thermal_conductivity": {"method": "Calculated by the harmonic theory of Allen and Feldman, in r²SCAN+rVV10 without spin, by our plane-wave PAW DFT code. That relaxed each cell's atoms again at its volume, to 0.003 eV/Å, and found its force constants by perturbation theory, at 300 eV and Γ. They were interpolated to 4×4×4 wavevectors, with the long-ranged forces of the Born charges. Those forces are left out in cells 2, 3 and 5, and the levels there are smeared by 0.05 eV. A mode's diffusivity sums its couplings to the others by the heat flux, and we gave that sum's delta function a Gaussian's standard deviation of 0.28 to 0.3 meV, which is four spacings of the lower half of the modes. The modes have Bose–Einstein statistics, and the structure is frozen at every temperature. Anharmonicity, the long free paths of sound waves, any electrons' heat and a film's interfaces are left out.", "known_error": "It usually reads low, and it failed its check on changes. For about 35 chalcogenide glasses and films at room temperature, it gave a median of about 0.75 of the measured value, and 0.6 to 1.15 for eight in ten. Most bulk selenides read about 0.7, as did Ge₂Sb₂Te₅, the best-measured film, while one laboratory's films and two Te-rich glasses mostly read high. It followed the changes among bulk Ge–Ga–Se glasses, but among like tellurides it did worse than assuming none. Other temperatures are unchecked, and many such glasses soften or crystallise below 600 K.", "numerical_tests": "In tests on about ten chalcogenide cells, another k-point moved the value at 300 K by up to 4%, and the recommended 500 eV by about 1% at most. Leaving out the Born charges' forces lowered it by 2 to 6%. VASP's force constants, with our own sum, gave 7% more in one cell. Twice the atoms moved GeSe₂'s by −1 ± 3%.", "cautions": ["Some of these results are doubtful; see the notes after them."], "at_300_k_w_per_m_k": 0.157, "its_standard_error_over_the_cells": 0.004, "by_cell_at_300_k_w_per_m_k": {"1": 0.156, "2": 0.141, "3": 0.155, "4": 0.154, "5": 0.161, "6": 0.172}, "thermal_diffusivity_at_300_k_mm2_per_s": 0.13, "by_temperature_w_per_m_k": {"100 K": 0.147, "150 K": 0.153, "200 K": 0.155, "250 K": 0.156, "300 K": 0.157, "400 K": 0.157, "500 K": 0.157, "600 K": 0.158}, "notes_on_the_results": {"cautions": ["In cells 2, 3, 4 and 6, some interpolated modes away from Γ are imaginary, and are left out.", "Cell 2: Its response to a field was very uneven, or off by over 10% by the program's estimate, so it was run again without the field."]}}, "minimum_thermal_conductivity": {"method": "Cahill and Pohl's formula, for comparison, with the speeds of sound from Voigt's averages of VASP's r²SCAN+rVV10 elastic constants. For those a learned potential proposed how the ions follow a strain.", "known_error": "It reads high. For about 35 chalcogenides, the value at 300 K was a median 1.3 times the measured one, and 1.1 to 2.1 for eight in ten. Such cells' Young's moduli average about 14% under the measured ones, so the speeds are probably a little low.", "longitudinal_and_transverse_speeds_km_per_s": [2.22, 1.17], "at_300_k_w_per_m_k": 0.24, "at_high_temperature_w_per_m_k": 0.24}, "thermodynamics": {"method": "Our harmonic sums over the same r²SCAN+rVV10 modes of our DFT code, at constant volume.", "known_error": "They weren't checked against measurements. They leave out anharmonicity, expansion, the glass transition and the configurational entropy.", "heat_capacity_j_per_g_k": {"100 K": 0.178, "150 K": 0.198, "200 K": 0.206, "250 K": 0.21, "300 K": 0.213, "400 K": 0.215, "500 K": 0.216, "600 K": 0.217}, "vibrational_entropy_at_300_k_j_per_k_and_mole_of_atoms": 48.5, "zero_point_energy_mev_per_atom": 18.8}, "vibrations": {"method": "Our sums over the same harmonic r²SCAN+rVV10 modes and Allen–Feldman diffusivities of our DFT code, with the cells pooled. A participation ratio is 1 where all atoms share a mode's energy equally.", "known_error": "They weren't checked against measurements. In four cells of various glasses, VASP's wavenumbers agreed within about 5 cm⁻¹ (root mean square). So small a cell describes the lowest band poorly, and overstates a localised mode's participation ratio.", "columns": ["per cent of the modes", "their mean diffusivity in mm²/s", "per cent of the conductivity at 300 K", "their mean participation ratio at Γ", "per cent of the infrared intensity at Γ, by the Born charges of cells 1, 4 and 6"], "by_wavenumber_per_cm": {"0 to 20": [3.6, 0.517, 14.6, 0.38, 1.7], "20 to 40": [12.1, 0.278, 26.6, 0.49, 5.2], "40 to 60": [15.6, 0.19, 23.3, 0.48, 9.5], "60 to 80": [14.5, 0.139, 15.8, 0.44, 14.1], "80 to 100": [10.1, 0.095, 7.5, 0.31, 14.0], "100 to 120": [7.7, 0.06, 3.6, 0.21, 12.6], "120 to 140": [7.2, 0.061, 3.4, 0.2, 18.9], "140 to 160": [9.5, 0.046, 3.3, 0.21, 9.8], "160 to 180": [7.7, 0.026, 1.5, 0.14, 5.9], "180 to 200": [4.7, 0.009, 0.3, 0.07, 4.1], "200 to 220": [3.9, 0.005, 0.2, 0.05, 3.1], "220 to 240": [2.1, 0.001, 0.0, 0.04, 0.7], "240 to 260": [0.9, 0.001, 0.0, 0.03, 0.4], "260 to 280": [0.3, 0.001, 0.0, 0.03, 0.0]}}, "dielectric_response": {"method": "Perturbation theory in r²SCAN+rVV10 by our DFT code, on one shifted k-point, with the ions' part from the harmonic modes at Γ. One soft mode can dominate that part in a cell, so these are medians over cells 1, 4 and 6.", "known_error": "These weren't checked against measurements, and defect levels in a quenched cell's gap can inflate them. In 99 chalcogenide cells the electronic constant was a median 6% above that of a method in VASP, and the static one 9%. In cells 1, 4 and 6, the program warned that the k-points may be too few for this response.", "electronic_dielectric_constant": 19.3, "static_dielectric_constant": 51.3, "mean_born_charges_e": {"As": 0.47, "Sb": 3.49, "Se": -2.6, "Te": -1.71}}, "run_times": ["r²SCAN+rVV10 relaxation, perturbation theory with a field and Allen–Feldman sums in our DFT code, 4 runs (100 atoms): 2,978 to 3,586 s each on 16 vCPUs (AMD EPYC).", "r²SCAN+rVV10 relaxation, perturbation theory and Allen–Feldman sums in our DFT code, 3 runs (100 atoms): 2,950 to 3,056 s each on 16 vCPUs (AMD EPYC)."]}